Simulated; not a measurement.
{"formula": "C17H14ClIO2S", "space_group": "P-1", "property": "relaxed structure and formation energy", "method": {"name": "r²SCAN+rVV10", "program": "dft", "known_error": "On molecular and organic crystals with hydrogen in our tests, none with a Hubbard U, it put 14 formation energies 0.1 eV per atom below their measured enthalpies, and made volumes 5% too small, on average. Its competing phases and elements may have used any of our builds. Put on one zero, their energies agreed within 0.13 meV per atom in nine of ten, but about one magnetic run in fifty ended in another state."}, "notes": ["The values with spin–orbit coupling rest on a further run, with no atom moved. All the others leave it out.", "The hull is built from a list of measured and predicted phases of these elements, in the same method. Most of those were relaxed by a learned potential and then loosely by DFT, which in a few left the potential's cell as it was.", "The formation energy leaves out zero-point energy, which matters with so much hydrogen.", "The cohesive energy is relative to free atoms, and not to free molecules.", "An organic compound can lie far above the hull and still keep, since its bonds change only over high barriers.", "The groups are judged by their atoms' distances, and leave out bonds to metals.", "A label such as C1 counts that element's sites, in the structure's order.", "The formation energy is relative to graphite, H₂ molecules, O₂ molecules, orthorhombic S₈, solid I₂ and Cl₂ molecules.", "Our list of phases has no other structure of this formula, so none was compared.", "In a crystal of molecules, the gap in r²SCAN+rVV10 was typically 35 to 45% narrower than by G₀W₀ in our tests."], "structure": {"cell": {"a": 7.254, "b": 10.115, "c": 11.916, "alpha": 69.14, "beta": 88.28, "gamma": 72.34}, "sites": [["C", "2i", 0.0105, 0.2948, 0.1462], ["C", "2i", 0.0193, 0.609, 0.6826], ["C", "2i", 0.0464, 0.2705, 0.2672], ["C", "2i", 0.0741, 0.1784, 0.1026], ["C", "2i", 0.1472, 0.1249, 0.3384], ["C", "2i", 0.1735, 0.0332, 0.1755], ["C", "2i", 0.2086, 0.0063, 0.2978], ["C", "2i", 0.2588, 0.3295, 0.5938], ["C", "2i", 0.2849, 0.9259, 0.4992], ["C", "2i", 0.288, 0.9368, 0.7023], ["C", "2i", 0.2949, 0.8771, 0.4041], ["C", "2i", 0.3516, 0.8566, 0.6259], ["C", "2i", 0.3548, 0.8754, 0.823], ["C", "2i", 0.4305, 0.3144, 0.6723], ["C", "2i", 0.4513, 0.3509, 0.2042], ["C", "2i", 0.4831, 0.7121, 0.6748], ["C", "2i", 0.4846, 0.7318, 0.8688], ["H", "2i", 0.0704, 0.5941, 0.9143], ["H", "2i", 0.0853, 0.6457, 0.598], ["H", "2i", 0.1019, 0.425, 0.3366], ["H", "2i", 0.1237, 0.511, 0.7472], ["H", "2i", 0.1329, 0.3235, 0.6455], ["H", "2i", 0.183, 0.0472, 0.6674], ["H", "2i", 0.2166, 0.9445, 0.1404], ["H", "2i", 0.2172, 0.4359, 0.5179], ["H", "2i", 0.2922, 0.24, 0.5583], ["H", "2i", 0.3046, 0.9376, 0.8816], ["H", "2i", 0.3482, 0.462, 0.1673], ["H", "2i", 0.4099, 0.412, 0.6967], ["H", "2i", 0.4665, 0.215, 0.7545], ["H", "2i", 0.4615, 0.3513, 0.3823], ["O", "2i", 0.1953, 0.0768, 0.4594], ["O", "2i", 0.201, 0.6833, 0.3363], ["S", "2i", 0.3563, 0.691, 0.4121], ["I", "2i", 0.0018, 0.7725, 0.08], ["Cl", "2i", 0.4306, 0.3449, 0.9804]], "relaxed_in": "r²SCAN+rVV10", "before_relaxation": {"source": "a measured one from the Crystallography Open Database", "space_group": "P-1", "cell": {"a": 7.354, "b": 10.496, "c": 11.986, "alpha": 68.51, "beta": 88.32, "gamma": 70.73}, "sites": [["C", "2i", 0.0093, 0.2904, 0.1425], ["C", "2i", 0.0208, 0.6159, 0.6876], ["C", "2i", 0.0463, 0.2656, 0.2631], ["C", "2i", 0.0711, 0.1762, 0.1006], ["C", "2i", 0.1473, 0.1221, 0.3357], ["C", "2i", 0.1682, 0.0336, 0.1752], ["C", "2i", 0.2057, 0.0063, 0.2971], ["C", "2i", 0.2631, 0.3279, 0.5956], ["C", "2i", 0.2853, 0.9249, 0.4983], ["C", "2i", 0.2899, 0.9354, 0.7006], ["C", "2i", 0.2924, 0.8785, 0.4048], ["C", "2i", 0.3527, 0.8558, 0.6265], ["C", "2i", 0.3569, 0.8749, 0.8218], ["C", "2i", 0.4386, 0.3112, 0.6713], ["C", "2i", 0.4512, 0.3489, 0.2006], ["C", "2i", 0.483, 0.713, 0.678], ["C", "2i", 0.4859, 0.7327, 0.8696], ["H", "2i", 0.0592, 0.6135, 0.9125], ["H", "2i", 0.0829, 0.6488, 0.6142], ["H", "2i", 0.0907, 0.4069, 0.3313], ["H", "2i", 0.1139, 0.5285, 0.7478], ["H", "2i", 0.1545, 0.326, 0.6448], ["H", "2i", 0.2001, 0.0322, 0.6673], ["H", "2i", 0.2078, 0.9575, 0.1452], ["H", "2i", 0.2269, 0.421, 0.5264], ["H", "2i", 0.2952, 0.2476, 0.5669], ["H", "2i", 0.3152, 0.9297, 0.8714], ["H", "2i", 0.3639, 0.4464, 0.1661], ["H", "2i", 0.4085, 0.3948, 0.6971], ["H", "2i", 0.4694, 0.2209, 0.7445], ["H", "2i", 0.4728, 0.3422, 0.3711], ["O", "2i", 0.1974, 0.0738, 0.4575], ["O", "2i", 0.197, 0.6932, 0.3408], ["S", "2i", 0.3545, 0.6965, 0.4145], ["I", "2i", 0.0039, 0.7744, 0.0819], ["Cl", "2i", 0.4281, 0.3428, 0.9788]]}}, "values": {"formation_energy_eV_per_atom": -0.09, "energy_above_hull_meV_per_atom": 216, "cohesive_energy_eV_per_atom": 4.96, "band_gap_eV": 2.72, "gap_is_direct": false, "least_direct_gap_eV": 2.77, "density_g_per_cm3": 1.9, "volume_Å3_per_atom": 10.77, "magnetic_order": "none", "formation_energy_with_spin_orbit_eV_per_atom": -0.089, "band_gap_with_spin_orbit_eV": 2.7, "least_direct_gap_with_spin_orbit_eV": 2.75, "covalent_groups_of_non_metals_per_formula_unit": {"C17H14ClIO2S": 1}, "dimensions_of_bonding": 0, "is_polar": false, "nearest_neighbours_Å": {"C–H": 1.08, "C–O": 1.37, "C–C": 1.38, "O–S": 1.5, "C–Cl": 1.73, "C–I": 2.1}, "neighbours": {"C1, C6, C10, C13, C15 and C16": "1 H at 1.08 Å and 2 C at 1.38 to 1.40 Å (C–C–C 117 to 121°)", "C2 and C8": "3 H at 1.09 Å and 1 C at 1.49 to 1.52 Å", "C3, C7 and C12": "3 C at 1.38 to 1.49 Å", "C4": "2 C at 1.39 and 1.40 Å (123° apart) and 1 I at 2.10 Å", "C5 and C9": "1 O at 1.37 Å and 2 C at 1.38 to 1.45 Å", "C11": "2 C at 1.38 and 1.44 Å (107° apart) and 1 S at 1.77 Å", "C14": "2 H at 1.09 Å (109° apart), 1 C at 1.52 Å and 1 S at 1.82 Å (C–C–S 110°)", "C17": "2 C at 1.39 Å (121° apart) and 1 Cl at 1.73 Å", "H1, H2, H3, H4, H5, H6, H7, H8, H9, H10, H11, H12, H13 and H14": "1 C at 1.08 to 1.09 Å", "O1": "2 C at 1.37 Å (107° apart)", "O2": "1 S at 1.50 Å", "S": "1 O at 1.50 Å and 2 C at 1.77 and 1.82 Å", "I": "1 C at 2.10 Å", "Cl": "1 C at 1.73 Å"}, "lowest_mixture_of_other_formulas": [{"formula": "C", "share_of_atoms": 0.41}, {"formula": "CH4", "space_group": "I-43m", "share_of_atoms": 0.312, "formation_energy_eV_per_atom": -0.258, "structure_is_from": "the Materials Project"}, {"formula": "(H3O)Cl·2H2O", "space_group": "Cc", "share_of_atoms": 0.153, "formation_energy_eV_per_atom": -1.036, "structure_is_from": "the Materials Project"}, {"formula": "(H3O)Cl", "space_group": "R3m", "share_of_atoms": 0.069, "formation_energy_eV_per_atom": -0.969, "structure_is_from": "the Materials Project"}, {"formula": "I2", "share_of_atoms": 0.028}, {"formula": "S", "share_of_atoms": 0.028}], "energy_above_that_mixture_meV_per_atom": 216}, "measured": ["Measured at 173 K: a = 7.354 Å, b = 10.496 Å, c = 11.986 Å, α = 68.51°, β = 88.32° and γ = 70.73° (Choi et al., Acta Crystallographica E, 2011; COD 2228918). The relaxed volume is 4.0% smaller. In the measured cell, the relaxed fractional coordinates put every atom but H within 0.13 Å of its measured place, and every H within 0.26 Å. A measured place of H is often rough, above all where it was found with X-rays, which hardly see H and put it too near the atom that it is bonded to."], "notes_on_the_results": {"notes": ["DFT reaches this structure both by itself and after a learned potential has taken the relaxation's first steps. No distortion of lower symmetry was looked for, except any that an order of spins or orbitals brings, so the crystal may be unstable against one.", "The strongest bonds, judged by their lengths, form separate C₁₇H₁₄O₂SICl groups, and the shortest contact between those is H–H at 2.18 Å. Between atoms other than H it is O–I at 3.12 Å.", "No moments survive from a start with parallel spins.", "The band gap is indirect, from the zone-boundary point k = (0, 0.5, 0) to the zone-boundary point k = (0.5, 0.5, 0.5). The least direct gap lies at a point near k = (0.28, 0.47, −0.32). Here k is in the reciprocal axes of the conventional cell."]}, "run_times": {"relaxation_and_ground_state": ["The learned potential PET-MAD, first guess at the structure, which DFT may not use (72 atoms): 75 s on 4 vCPUs (AMD EPYC).", "r²SCAN+rVV10 single point, 3 runs (72 atoms): from 12 s (12 k-points) to 36 s (18 k-points, spin-polarised) on 16 vCPUs (Intel Xeon), summing to 77 s.", "r²SCAN+rVV10 relaxation, 4 runs (72 atoms): from 14 s (18 k-points, 2 steps) to 58 s (18 k-points, 15 steps) on 16 vCPUs, summing to 2.6 min.", "r²SCAN+rVV10 single point with band energies, 2 runs (72 atoms, 18 k-points): 40 s (bands at 29 k-points) and 65 s (bands at 70 k-points) on 16 vCPUs (Intel Xeon).", "r²SCAN+rVV10+SOC single point with band energies (72 atoms, 12 k-points, bands at 14 k-points): 63 s on 16 vCPUs (Intel Xeon).", "Together these used 1.9 vCPU-hours."]}}